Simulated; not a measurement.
{"formula": "Mn2Fe3Ga3", "space_group": "Pmmm", "property": "optical response and colour of a metal", "method": {"name": "r²SCAN", "program": "dft", "known_error": "In our tests on 21 metals, its reflectance near 633 nm missed the measured one by 4 percentage points in the median, but by 19 to 28 in copper, TiN and AuAl₂, and in an earlier test by 38 in VN."}, "notes": ["The spectrum is that of independent particles, without local fields or spin–orbit coupling. The free electrons' damping isn't calculated, but taken as 0.1 eV. The transitions between bands are smeared by 0.1 eV, and their lifetimes, which would smooth peaks and dips, are left out.", "A reflectance is a flat surface's at normal incidence, and the colour is that of its mirror reflection in daylight. They and ε are means over polarisations. The film is free-standing and has that mean ε, and the sunlight is AM1.5G. The sphere is far smaller than the wavelength, and a value for a range is a mean over photon energy.", "These are the figures of the magnetic order that is given, and can change much with that order. The plasma energy and colour can be far off if the moments are false.", "The lowest plasmon is taken as the first energy at which ε₁ rises through zero with an ε₂ under 2, or under 5 if that zero is sharp. The strongest peak of energy loss can lie far higher. Over 8 eV ε₁ often grazes zero, so the plasmon can be many eV wide, and another zero could have counted. Its energy hasn't been tested against measurement.", "The remaining notes are on the crystal's structure and ground state.", "r²SCAN puts the magnetic metals Cr, Fe and Co too low in energy beside many of their compounds, so one that has been made can seem unstable, most of all where that element is among its competing phases.", "r²SCAN can give a metal moments that are too large, or that the real one lacks, and can choose the wrong order."], "values": {"unscreened_plasma_energy_of_free_electrons_eV": 4.66, "least_unscreened_plasma_energy_over_polarisations_eV": 4.0, "polarisation_of_plasmon_and_onset": "along a", "lowest_plasmon_eV": 17.37, "interband_onset_eV": null, "reflectance_percent": {"450 nm": 50, "550 nm": 54, "633 nm": 54, "650 nm": 54}, "permittivity_at_633_nm": {"ε1": -0.66, "ε2": 20}, "interband_ε2": {"0.5 eV": 62, "0.75 eV": 47, "1 eV": 33, "1.25 eV": 25, "1.5 eV": 22, "2 eV": 19, "3 eV": 12, "5 eV": 8.2}, "plasmonic_quality_−ε1/ε2_at_633_nm": 0.03, "colour_CIELAB": {"L*": 78, "a*": -1, "b*": 3, "C*": 4}, "sunlight_absorbed_by_an_opaque_piece_percent": 40, "daylight_through_a_10_nm_film_percent": 24, "width_of_hyperbolic_range_eV": 0.0, "absorption_of_a_small_sphere_in_water_um2_per_um3": {"400 to 700 nm": 17, "700 to 1350 nm": 5.7}, "mean_interband_ε2_from_800_to_2500_nm": 36}, "structure": {"cell": {"a": 3.697, "b": 3.632, "c": 7.712}, "sites": [["Mn", "2q", 0, 0, 0.2509], ["Fe", "1b", 0.5, 0, 0], ["Fe", "1e", 0, 0.5, 0], ["Fe", "1g", 0, 0.5, 0.5], ["Ga", "1d", 0.5, 0, 0.5], ["Ga", "2t", 0.5, 0.5, 0.2375]], "relaxed_in": "r²SCAN", "starting_structure": "a calculated one from the Alexandria database"}, "ground_state": {"method": "r²SCAN", "program": "dft", "energy_above_hull_meV_per_atom": 47, "magnetic_order": "ferromagnetic"}, "notes_on_the_results": {"notes": ["The free electrons' plasma energy is 4.66 eV (5.5 along a, 4.3 along b and 4.0 along c). The plasmon is given for light polarised along a, where the crystal conducts best. That polarisation's ε₁ first rises through zero at 5.19 eV, but with an ε₂ of 7.8 that is too damped to count as a plasmon. The lowest zero that is sharp, or has little loss, is the plasmon at 17.37 eV.", "For light polarised along a, the ε₂ of the transitions between bands is already over 1 at 0.3 eV, the lowest energy that is looked at, so no onset is given. A clear window, in which it stays under 1 just above the plasmon, is looked for only where the plasmon lies under 5 eV.", "At 633 nm, by axis, ε is −3.0 + 18i along a, −0.06 + 22i along b and 1.0 + 18i along c. Depending on the polarisation, it reflects 56% along a, 55% along b and 51% along c, a contrast of 4 points by the unrounded values.", "The absorption of a small sphere of it in water has no strong, clear peak between 0.5 and 5 eV, but rises to 53 μm² per μm³ by 5 eV. The sphere's plasmon needs ε₁ near −3.5 and a small ε₂.", "From 3.17 eV to 5.19 eV, ε₁ is negative for one polarisation and positive for another, and that is the widest of several such stretches. But to count as hyperbolic it has to be larger in size than ε₂ in both, and no such range is 0.05 eV wide. Within that stretch it comes nearest at 3.49 eV, where ε is −1.2 + 9.8i along a, −0.01 + 10i along b and 1.2 + 10i along c."]}, "run_times": {"this_property": ["r²SCAN single point with independent-particle optics (8 atoms, 880 k-points, 59 empty bands, spin-polarised): 27 min on 16 vCPUs (AMD EPYC)."]}}